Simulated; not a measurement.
{"formula": "BaCa2Te3", "space_group": "P-3m1", "property": "relaxed structure and formation energy", "method": {"name": "r²SCAN+rVV10", "program": "dft", "known_error": "On compounds with a large volume per atom in our tests, it missed measured formation enthalpies by 0.06 eV per atom and volumes by 1.7% on average. Its competing phases and elements may have used any of our builds. Put on one zero, their energies agreed within 0.13 meV per atom in nine of ten, but about one magnetic run in fifty ended in another state."}, "notes": ["A learned potential took the relaxation's first steps, and DFT finished it. No distortion of lower symmetry was looked for, except any that an order of spins or orbitals brings, so the crystal may be unstable against one.", "The values with spin–orbit coupling rest on a further run, with no atom moved. All the others leave it out.", "The hull is built from a list of measured and predicted phases of these elements, in the same method. Most of those were relaxed by a learned potential and then loosely by DFT, which in a few left the potential's cell as it was.", "A label such as Te1 counts that element's sites, in the structure's order.", "The formation energy is relative to bcc Ba, fcc Ca and trigonal Te.", "Our list of phases has no other structure of this formula, so none was compared.", "The gap in r²SCAN+rVV10 is typically 20 to 30% too narrow, by our tests.", "With spin–orbit coupling a gap in r²SCAN+rVV10 is usually too narrow, so it needn't be nearer the real one than the gap without."], "structure": {"cell": {"a": 4.638, "c": 11.419}, "sites": [["Ba", "1a", 0, 0, 0], ["Ca", "2d", "1/3", "2/3", 0.3439], ["Te", "1b", 0, 0, 0.5], ["Te", "2d", "1/3", "2/3", 0.8104]], "relaxed_in": "r²SCAN+rVV10", "before_relaxation": {"source": "a calculated one from the Alexandria database", "space_group": "P-3m1", "cell": {"a": 4.683, "c": 11.499}, "sites": [["Ba", "1a", 0, 0, 0], ["Ca", "2d", "1/3", "2/3", 0.344], ["Te", "1b", 0, 0, 0.5], ["Te", "2d", "1/3", "2/3", 0.8099]]}}, "values": {"formation_energy_eV_per_atom": -1.964, "energy_above_hull_meV_per_atom": 25, "cohesive_energy_eV_per_atom": 4.33, "band_gap_eV": 1.73, "gap_is_direct": false, "least_direct_gap_eV": 2.56, "density_g_per_cm3": 4.69, "volume_Å3_per_atom": 35.45, "magnetic_order": "none", "formation_energy_with_spin_orbit_eV_per_atom": -1.956, "band_gap_with_spin_orbit_eV": 1.48, "least_direct_gap_with_spin_orbit_eV": 2.33, "dimensions_of_bonding": 3, "is_polar": false, "nearest_neighbours_Å": {"Ca–Te": 3.21, "Ba–Te": 3.44}, "neighbours": {"Ba": "6 Te at 3.44 Å [BaTe₆ octahedron, angles 85 to 95°]", "Ca": "6 Te (3 at 3.21 and 3 at 3.22 Å) [CaTe₆ octahedron]", "Te1": "6 Ca at 3.22 Å", "Te2": "3 Ca at 3.21 Å and 3 Ba at 3.44 Å"}, "lowest_mixture_of_other_formulas": [{"formula": "CaTe", "space_group": "Fm-3m", "share_of_atoms": 0.667, "formation_energy_eV_per_atom": -1.927, "structure_is_from": "the Materials Project"}, {"formula": "BaTe", "space_group": "Fm-3m", "share_of_atoms": 0.333, "formation_energy_eV_per_atom": -2.114, "structure_is_from": "the Materials Project"}], "energy_above_that_mixture_meV_per_atom": 25}, "notes_on_the_results": {"notes": ["Through its 6 Te, Ba shares edges with 6 Ba and 6 Ca, and corners with 6 Ca. Through its 6 Te, Ca shares edges with 3 Ba and 9 Ca, and corners with 3 Ba and 3 Ca (Ca–Te–Ca 180°).", "The relaxed crystal is itself among the listed phases, one from Alexandria.", "No moments survive from a start with parallel spins.", "The band gap is indirect, from Γ to M. The least direct gap lies at M."]}, "run_times": {"relaxation_and_ground_state": ["The learned potential PET-MAD, first guess at the structure, which DFT may not use (6 atoms): 11 s on 4 vCPUs (Intel Xeon).", "r²SCAN+rVV10 single point, 2 runs (6 atoms): 6 s (36 k-points) and 13 s (50 k-points, spin-polarised) on 4 vCPUs (AMD EPYC).", "r²SCAN+rVV10 relaxation (6 atoms, 50 k-points, 5 steps): 14 s on 4 vCPUs (AMD EPYC).", "r²SCAN+rVV10 relaxation (6 atoms, 243 k-points, 3 steps): 6 s on 16 vCPUs (AMD EPYC).", "r²SCAN+rVV10 single point with band energies, 2 runs (6 atoms, 50 k-points): 8 s (bands at 20 k-points) and 12 s (bands at 52 k-points) on 4 vCPUs (AMD EPYC).", "r²SCAN+rVV10+SOC single point with band energies (6 atoms, 36 k-points, bands at 9 k-points): 13 s on 4 vCPUs (AMD EPYC).", "r²SCAN+rVV10+SOC single point with band energies (6 atoms, 36 k-points, with a search for the band edges over many further k-points): 8 s on 16 vCPUs (AMD EPYC).", "Together these used 8.9 vCPU-minutes."]}}